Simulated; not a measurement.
{"step": "Rh(acac)(cod)* → Rh(cyclo[CCH2CH2CHCHCH2CH2CH])(acac)* + H*", "covered_by": "O*, 14 in the cell, or 7.9 a nm²", "abbreviations": {"acac": "acetylacetonate, C5H7O2", "cod": "1,5-cyclooctadiene, C8H12"}, "face": "Rh(211)", "about": "Part of a network of reactions for the thermal atomic layer deposition of Rh on itself. The slab was cut from the crystal at rev-vdW-DF2's lattice (a = 3.811 Å), and is 8.4 Å thick, with its lowest 50% of atoms held. It has (111) terraces three atoms wide, between (100) steps. In rev-vdW-DF2's tests of this slab with Cl, CO and an adatom, a finer k-mesh than the energies' moved an energy of adsorption by up to 0.02 eV (1.3%), a wider cell (where the site was the same) by 0.006 eV (0.4%), and more held layers by 0.03 eV (1.7%), where the percentages are of those energies' mean size. The clean slab has no moment in rev-vdW-DF2, but r²SCAN+rVV10 has a magnetic state that is 2 meV an atom lower, which isn't used.", "method": "Plane-wave PAW DFT in our DFT code. rev-vdW-DF2 made the structures and vibrations, from starts that learned potentials proposed, and r²SCAN+rVV10, optB88-vdW and RPBE are single points on those structures. optB88-vdW is close kin to rev-vdW-DF2, so their agreement shows little. RPBE has no dispersion, so it binds large fragments too weakly, to the slab and to each other. A star marks what is adsorbed. Energies are electronic, with no zero-point energy unless they say so. PET-MAD ran with D3 dispersion. The slab is Rh120, with its lowest 60 atoms held, in a cell of 1.78 nm² by 27.5 Å, with a dipole correction. Its k-mesh is 2×2 shifted for structures and 2×2 shifted for energies, which are extrapolated from a Gaussian smearing of 0.2 eV. Each energy had a search for lower electronic states. rev-vdW-DF2's also tested for a magnet, and the other methods have spin only where it found one. In a bond or a structure the slab's atoms are marked (s) and the layer's (l), and z is from the slab's highest atom under the layer alone. Atoms count as bonded within 1.22 times the sum of their covalent radii plus 0.1 Å, and hollows of different stacking aren't told apart. Wavenumbers are with the slab held still, so by the reduced mass the stretch of a bond to one of its atoms is too low, by up to about half where that atom is much the lighter. The layer is held still too, so the stretch of a heavy atom's bond to one of its light atoms can be several times too low. The layer's copies are spectators, and whatever the equation names is added to them. Every structure has that same count, which stay whole on the slab but are arranged anew, and its energy is taken against the layer alone, as its own search arranged it, which needn't be the lowest way. What is added can squeeze the spectators into the rest of a small cell, which can cost more than on a wide face at this coverage. Only a metal atom that is added, bare or in a complex, may bond to spectators, and not if one of its ligands is their like. Any other bond to one counts as another species, and so as another step. Whether such a layer would form, or last at a process's temperature, isn't tested here. Each reactant and product is at its lowest found, in a cell of its own with the whole layer. But Rh(acac)(cod)* was sought by landing the free molecule, so a lower form may lie behind a barrier. A path may pass through such a form, and the values still count from the given one.", "the_layer_alone_in_rev-vdW-DF2": {"copies_by_their_bonds": {"O to 3 Rh": 13, "O to 2 Rh": 1}}, "search": "The learned potential PET-MAD began 18 scans and 40 guesses with the bonds half made, tried tops in 64 further arrangements of the spectators, and refined the lowest. A further search put DFT's top on the clean face among the spectators. DFT tried only the lowest few paths, and a lower one may exist. Moves between sites, of the spectators too, are taken to be faster than the step.", "known_errors": ["Against 15 barriers of small molecules on Ru, Rh, Ir and NiAl, derived from measurements (three are those of functionals that match molecular beams, one of them RPBE), the mean absolute error was 0.41 eV (46% of the mean size) in rev-vdW-DF2, 0.50 (55%) in r²SCAN+rVV10, 0.35 (39%) in optB88-vdW and 0.16 (18%) in RPBE. On average rev-vdW-DF2 put the 7 from the gas 0.56 eV (77%) too low, the 5 splittings on the surface 0.29 eV (31%) too low and the 3 recombinations 0.28 eV (22%) too high. In rev-vdW-DF2, 29 differences between them of over 0.2 eV (0.87 on average) were 58% off, and 86% had the right sign. So rev-vdW-DF2 missed our pass mark (0.2 eV and 25%, with differences under 50% off and 85% right in sign). RPBE met it. Trends between faces are barely tested. No measured case had a halogen, a precursor or a large ligand, or was on Mo or a silicide.", "In all 26 whole reactions that were checked against tabulated enthalpies (of metal halides, carbonyls and RuO₄), all four methods put the way from the gaseous precursor to the film too far uphill, by a mean 1.6 to 1.9 eV a molecule (47% to 57% of the mean size). Their spread doesn't show this error, and how it's shared among the steps is unknown.", "That check is of clean faces. Among spectators only two values were checked, water's binding among O on Ru and CO's barrier to burning among O on Rh (with 0.44 of a layer, against the measured 0.5), and the mean absolute error was 0.18 eV (20% of the mean size) in rev-vdW-DF2, 0.33 (37%) in r²SCAN+rVV10, 0.18 (21%) in optB88-vdW and 0.27 (30%) in RPBE. These are too few for a pass.", "A lower arrangement may exist. A fragment that is no step's reactant has seldom had such a start.", "Of 161 random states and tops on covered faces, a search twice as long from another seed found one lower by over 0.1 eV for 29 (18%), by 1.12 eV at most, and only a higher one for 25. It found one for 1 of the 2 that had none.", "In 14 random cases with no spin in the narrower cells, VASP's r²SCAN+rVV10 gave the saddles' heights over their two ends within 0.008 eV of this program's on average (1.0% of their mean size), and 0.04 eV at worst."], "outcome": "The top is a saddle that was converged on DFT's forces, with a negative curvature along its mode. DFT relaxations from its two sides gave the structures before and after it. Those could stop at 0.05 eV/Å, so either may be a shelf and no true minimum.", "top_above_the_reactants_eV": {"covered": {"rev-vdW-DF2": 1.03, "r²SCAN+rVV10": 0.97, "optB88-vdW": 1.09, "RPBE": 1.44, "range": "0.47 eV, 42% of their mean size (0.12 eV without RPBE)"}, "clean": {"rev-vdW-DF2": 0.27, "r²SCAN+rVV10": 0.3, "optB88-vdW": 0.26, "RPBE": 0.28}}, "top_above_the_free_molecule_eV": {"covered": {"rev-vdW-DF2": -0.63, "r²SCAN+rVV10": -1.12, "optB88-vdW": -0.92, "RPBE": 1.87, "range": "2.99 eV, 263% of their mean size (0.49 eV without RPBE)", "signs": "differ, but only by RPBE's"}, "clean": {"rev-vdW-DF2": -3.24, "r²SCAN+rVV10": -3.96, "optB88-vdW": -3.19, "RPBE": 0.12}}, "rise_of_the_top_from_the_clean_face_eV": {"rev-vdW-DF2": 2.62, "r²SCAN+rVV10": 2.84, "optB88-vdW": 2.28, "RPBE": 1.75, "range": "1.09 eV, 46% of their mean size (0.56 eV without RPBE)", "signs": "agree"}, "rates": {"about": "By transition-state theory, at kT/h over the highest in free energy of the top and the two sides, with no tunnelling, diffusion or count of equivalent paths. Where two fragments meet, a constant is per site, and is to be multiplied by both coverages. The adsorbate's atoms vibrate harmonically on a rigid slab, with imaginary modes and those under 50 cm⁻¹ raised to that, which understates the entropy of what is loosely bound. They leave out the layer's own vibrations and the entropy of its arrangements. The products apart have no energy here, so no rise to them is counted.", "°C": [200, 300, 400], "forward": {"rev-vdW-DF2_zero_point_change_to_the_top_eV": -0.18, "rev-vdW-DF2_prefactor_over_the_top_at_300_°C_per_s": "1.9e+12", "log10_rate_constant_per_s": {"rev-vdW-DF2": [3.2, 4.9, 6.0], "r²SCAN+rVV10": [3.8, 5.4, 6.4], "optB88-vdW": [2.5, 4.3, 5.5], "RPBE": [-1.2, 1.2, 2.9], "range": [5.0, 4.2, 3.5], "range_without_RPBE": [1.3, 1.1, 0.9]}}, "from_the_gas": {"about": "Of an ideal gas that is trapped at every collision, and then either leaves or takes this step, on 15 sites a nm². It assumes a free way to where the path begins, which may be a ready hole in the layer, so the real chance may be orders of magnitude lower.", "collisions_per_site_and_s_at_10_Pa": [4600.0, 4200.0, 3800.0], "log10_chance_per_collision_if_the_way_in_is_free": {"rev-vdW-DF2": [-0.1, -0.7, -1.5], "r²SCAN+rVV10": [0.0, 0.0, 0.0], "optB88-vdW": [0.0, 0.0, -0.1], "RPBE": [-26.0, -22.6, -20.2], "range": [26.0, 22.6, 20.2], "range_without_RPBE": [0.1, 0.7, 1.5]}}}, "in_rev-vdW-DF2": {"apart": {"Rh(acac)(cod)*": "C to 1 Rh"}, "along_the_path": {"before": {"eV_against_the_top_on_the_structures_mesh": -0.85, "parting_C28–H29_Å": 1.1, "bonded": "Rh to 1 Rh; C to 1 Rh; Rh to a spectator's O"}, "top": {"eV_against_the_top_on_the_structures_mesh": 0.0, "parting_C28–H29_Å": 1.64, "bonded": "Rh to 1 Rh; C to 1 Rh (×2); H to 1 Rh; Rh to a spectator's O"}, "after": {"eV_against_the_top_on_the_structures_mesh": -0.41, "parting_C28–H29_Å": 2.76, "bonded": "Rh to 1 Rh; C to 1 Rh (×2); H to 3 Rh; Rh to a spectator's O"}}, "at_the_top": {"bonds_to_the_slab_Å": {"Rh1–Rh(s)": [2.75], "C8–Rh(s)": [2.28], "C28–Rh(s)": [2.11], "H29–Rh(s)": [1.69]}, "own_bonds_Å": {"C2–C6": 1.51, "Rh1–O7": 2.27, "C6–O7": 1.25, "C6–C8": 1.47, "C8–C10": 1.46, "C10–C11": 1.5, "Rh1–O15": 2.1, "C10–O15": 1.26, "Rh1–C16": 2.15, "Rh1–C18": 2.14, "C16–C18": 1.41, "C18–C20": 1.53, "C20–C23": 1.55, "Rh1–C26": 2.1, "C23–C26": 1.52, "Rh1–C28": 2.11, "C26–C28": 1.42, "C28–C30": 1.51, "C16–C33": 1.51, "C30–C33": 1.54}, "bader_charge_e": 0.64, "bader_charges_e": {"Rh1": 0.85, "C2": 0.01, "C6": 0.87, "O7": -1.09, "C8": -0.13, "C10": 0.83, "C11": -0.01, "O15": -1.09, "C16": -0.07, "C18": -0.09, "C20": 0.05, "C23": 0.05, "C26": -0.06, "C28": -0.19, "C30": 0.05, "C33": 0.05}, "work_function_eV": {"the_layer_alone": 5.82, "with_it": 4.41}, "wavenumbers_cm-1": "800i 40 57 72 94 103 115 124 134 141 149 153 168 173 182 206 218 226 238 281 290 336 348 387 392 401 415 462 486 531 537 564 580 636 659 673 676 690 774 800 812 823 843 862 884 898 913 927 965 967 981 984 996 1006 1008 1009 1048 1071 1144 1154 1165 1181 1198 1199 1212 1260 1285 1294 1311 1325 1329 1338 1353 1371 1399 1404 1409 1413 1422 1423 1425 1429 1452 1461 1499 1509 1553 2910 2914 2934 2951 2955 2961 2972 2984 2993 2993 3000 3009 3017 3033 3035 3047 3056 3061", "to_the_nearest_spectators_Å": ["Rh1–O(l) 2.04", "H13–O(l) 2.20", "H31–O(l) 2.22"], "structure_Å": "Rh1 0.00 0.00 2.70; C2 -3.47 2.81 3.42; H3 -4.18 2.23 2.81; H4 -3.63 3.87 3.21; H5 -3.68 2.59 4.48; C6 -2.08 2.35 3.09; O7 -1.74 1.22 3.51; C8 -1.20 3.27 2.36; H9 -1.48 4.31 2.55; C10 0.24 3.05 2.40; C11 1.13 4.25 2.52; H12 0.99 4.70 3.52; H13 0.85 5.02 1.78; H14 2.18 3.96 2.39; O15 0.80 1.92 2.42; C16 1.93 -0.40 3.55; H17 2.56 0.44 3.24; C18 1.00 -0.14 4.58; H19 0.99 0.87 5.01; C20 0.36 -1.23 5.45; H21 0.15 -0.81 6.45; H22 1.09 -2.04 5.61; C23 -0.95 -1.78 4.86; H24 -1.14 -2.82 5.21; H25 -1.79 -1.18 5.23; C26 -1.01 -1.72 3.34; H27 -2.02 -1.64 2.92; C28 0.06 -2.10 2.50; H29 -0.69 -2.89 1.27; C30 1.30 -2.79 3.01; H31 1.61 -3.58 2.31; H32 1.06 -3.30 3.96; C33 2.43 -1.77 3.15; H34 2.95 -1.67 2.19; H35 3.19 -2.12 3.88; Rh(s) 0.01 -1.58 0.45; Rh(s) -1.80 3.54 0.17; O(l) -1.30 -0.22 1.14; O(l) -0.56 5.04 0.09; O(l) 1.44 -3.02 0.17"}}, "notes": ["Rh(acac)(cod)* is bound differently on the clean face (Rh to 5 Rh; C to 1 Rh (×4); O to 1 Rh (×2); H to 1 Rh), so the two faces' values are of unlike states.", "The two faces' tops are bound in unlike ways, so their difference includes a change of path.", "In RPBE the reactant lies above the free molecule at this structure, so barriers and rates from that state mean little there."], "doubts": ["The barrier to getting through the layer from the gas has no estimate here, and may be what limits this step.", "Some of these results are doubtful; see the notes after them."], "notes_on_the_results": {"doubts": ["Rh(acac)(cod)*, with the layer, moves an atom of the slab by about 0.78 Å, so it doesn't simply lie on the face as that was cut.", "The top, with the layer, moves an atom of the slab by about 1.11 Å, so it doesn't simply lie on the face as that was cut."]}, "run_times": ["a search for a fragment's layers with the learned potential PET-MAD (160 atoms): 5,590 s on 16 vCPUs (Intel Xeon).", "anneals by molecular dynamics, and relaxations with a learned potential, and not DFT (134 atoms): 45 s on one shared H100.", "relaxations with a learned potential, and not DFT (134 atoms): 1 s on one shared H100.", "rev-vdW-DF2 relaxation of a slab in our DFT code, 4 runs (134 atoms): 206 to 1,100 s each on 16 vCPUs (AMD EPYC, Intel Xeon).", "rev-vdW-DF2 single point on a slab in our DFT code, with a search for lower electronic states, 4 runs (134 to 169 atoms): 84 to 635 s each on 16 vCPUs (AMD EPYC).", "a search for a fragment's poses with the learned potential PET-MAD (155 atoms): 2,779 s on 16 vCPUs (AMD EPYC).", "a search for a step's saddles with the learned potential PET-MAD, 3 runs (155 to 169 atoms): 701 to 1,771 s each on 16 vCPUs (AMD EPYC, Intel Xeon).", "a search for a fragment's poses among spectators with the learned potential PET-MAD (169 atoms): 3,794 s on 16 vCPUs (Intel Xeon).", "rev-vdW-DF2 search for a saddle and its ends in our DFT code, with the learned potential PET-MAD choosing the steps (169 atoms): 3,910 s on 16 vCPUs (AMD EPYC).", "r²SCAN+rVV10 single point on a slab in our DFT code, with a search for lower electronic states, 2 runs (134 to 169 atoms): 342 to 945 s each on 16 vCPUs (AMD EPYC, Intel Xeon).", "optB88-vdW single point on a slab in our DFT code, with a search for lower electronic states, 2 runs (134 to 169 atoms): 98 to 122 s each on 16 vCPUs (AMD EPYC).", "RPBE single point on a slab in our DFT code, with a search for lower electronic states, 2 runs (134 to 169 atoms): 69 to 105 s each on 16 vCPUs (AMD EPYC).", "rev-vdW-DF2 force constants of an adsorbate by finite differences in our DFT code, 6 runs (169 atoms): 2,022 to 3,009 s each on 16 vCPUs (AMD EPYC)."]}